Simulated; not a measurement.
{"film": "amorphous In–Zn oxide (In:Zn = 1:2)", "defect": "one added H", "method": "Plane-wave PAW DFT in VASP 6.6.1, with the potentials In_d, Ga_d_GW, Zn, O and H, at 450 eV, in a periodic amorphous cell of about 72 metal atoms, made self-consistent at the one k-point (¼, ¼, ¼). Each run begins with a rough one in PBEsol, which in a charged cell gives a BRMIX warning, as it starts from neutral atoms. Every run is a single point at a structure that r²SCAN relaxed in our DFT code, in a cell that a learned potential had quenched. A defect's structure is a minimum from a search about one site. It needn't be the lowest there, nor its charge the stable one. The cell has one defect for about 100 O, and a uniform background cancels any charge. Its O are matched to the perfect film's by the least movement, which also names any vacant site, and a distance from the defect is from the nearest of that site and its H. The O K edge is the absorption of X-rays by one O's 1s electron, in the dipole approximation, as the mean of three polarisations. The cell is made self-consistent, without spin, with a whole 1s electron or half of one taken from that O and from the cell, in the meta-GGA r²SCAN or LAK. With that density held, the empty levels are found at four special k-points. A line's energy is its level, plus the cost in total energy of the whole hole in the same functional, plus one constant for each method, which puts crystalline ZnO's highest peak at 537.6 eV, the median of seven published spectra, which span 1.1 eV. Lines are Gaussians, 1 eV wide at half height, and there are no vibrations or excitations of a second electron. Everything is for 528 to 548 eV. The edge is where the cross-section first reaches 0.25 Mb, the mean energy is weighted by it, and a peak is a maximum that stands out by 3% of the highest. An initial-state shift is the depth of r²SCAN's 1s level with no hole, less the mean in the perfect cell. For that, the levels of the half of the atoms that lie furthest from the defect are aligned with the perfect cell's. The O is the hydroxyl's, or at a vacancy the one within 4 Å whose level the vacancy changes most, up or down. It's compared with the O at the same site of the perfect film. A film's spectrum would be the mean over all its O. The initial-state shifts aren't corrected for the charged defect's periodic images or background. In, Ga and Zn count as bonded to O within 2.65, 2.35 and 2.5 Å, and to H within 2.45, 2.2 and 2.25, and H to O within 1.3.", "film's_making": "The film is modelled by 7 cubic, periodic and stoichiometric cells of 156 atoms, with no surface and no hydrogen of their own. A learned potential cooled each from a melt, at 10 K/ps from 1,900 to 700 K, at no pressure. 1 more of this film's cells was dropped for beginning to crystallise. r²SCAN relaxed the cells to zero pressure, though a cube keeps a shear stress of about 1 GPa, and aged them: it put a vacancy (neutral, and +2) or a proton at each O, or a hydride beside each metal atom, relaxed, undid that and relaxed again, and kept any form that was over 0.04 eV lower with no O–O or metal–metal bond. A wider search can still find lower ones. A sputtered or ALD film isn't made so, and its structure may differ.", "known_errors": "At three sites in r²SCAN with a whole hole, a 3×3×3 mesh in place of the four k-points changed the cross-section by 1% on average, and moved the edge and peaks by at most 0.1 eV, though a faint peak can come or go. No larger cell was tried, and no second code has repeated a spectrum.", "lab_check": "Six measured peaks of crystalline β-Ga₂O₃, In₂O₃ and Mg(OH)₂ were compared with our nearest ones. On the scale that we had fixed beforehand, from the highest peaks of ZnO and MgO, r²SCAN's with a whole hole were 1.0 eV off on average, or 30% of the peaks' spacing, which misses our bar of 15%. That matched different peaks of MgO, so after seeing the spectra we set the scale here on ZnO alone. On it the miss is 0.5 eV (15%) with a whole hole in either functional, which is no fresh test. Half a hole does as well on the oxides, but gives no separate first peak in the hydroxide. The heights weren't checked, and we found no measured spectrum of a film like these or of a defect.", "series": "O K edges: added H atoms in amorphous In–Zn oxide (In:Zn = 1:2)", "cell": {"name": "cell 2, site 115", "atoms_with_no_defect": "In24 Zn48 O84", "side_Å": 12.53, "film's_density_g/cm³": 6.17}, "charge": "+1", "hydrogen_is": "a hydroxyl", "atoms_within_4_Å_of_the_defect_or_described_below,_by_their_numbers_in_this_cell,_xyz_in_Å": "H 156: 0.00 0.00 0.00; O 148: 0.14 0.85 0.55; O 125: -0.02 -1.25 -0.88; Zn 32: 1.31 -1.86 0.44; Zn 62: -1.87 -1.37 -0.39; In 4: 1.80 1.42 -0.72; Zn 67: -1.55 1.88 0.25; O 81: 2.69 -0.39 0.16; O 112: -2.71 0.33 0.00; In 17: -0.18 0.44 2.73; O 115: 0.63 -1.53 2.31; Zn 41: 0.54 -1.27 -2.70; O 85: 2.03 0.09 -2.41; O 155: 0.54 2.50 -2.07; O 114: -1.89 1.74 2.29; Zn 59: -0.48 1.27 -3.18; O 147: -1.60 -3.05 0.76; O 124: 1.95 1.07 3.11; O 152: 2.25 3.08 0.48; O 153: -1.00 -0.59 -3.78; O 88: -1.28 3.76 0.10", "O": "atom 148", "is": "a hydroxyl's O", "neighbours_(and_how_many_O_each_metal_has)": "Zn at 2.00 Å (4 O), In at 2.17 Å (6 O), In at 2.24 Å (6 O); H at 1.020 Å", "from_the_defect_Å": 1.02, "in_the_perfect_film": "Zn at 1.94 Å (4 O), In at 2.06 Å (5 O), In at 2.10 Å (6 O)", "moved_from_there_Å": 0.23, "initial-state_shift_in_r²SCAN_eV": 0.63, "of_which_the_change_from_the_perfect_film_eV": 1.22, "absorption_in_the_perfect_film": {"cross-section_in_Mb_at_every_0.5_eV_from_528_eV": {"r²SCAN, whole hole": "0.00 0.00 0.00 0.00 0.01 0.04 0.11 0.24 0.47 0.71 0.84 0.81 0.68 0.64 0.64 0.60 0.65 0.79 0.85 0.84 0.82 0.79 0.76 0.68 0.59 0.55 0.55 0.46 0.35 0.29 0.26 0.24 0.23 0.23 0.23 0.24 0.27 0.33 0.37 0.39 0.39", "r²SCAN, half a hole": "0.00 0.00 0.00 0.02 0.04 0.09 0.16 0.29 0.46 0.67 0.87 0.82 0.72 0.74 0.70 0.64 0.76 0.87 0.91 0.93 0.96 1.00 0.98 0.87 0.80 0.81 0.73 0.57 0.45 0.37 0.32 0.30 0.29 0.28 0.27 0.28 0.33 0.37 0.39 0.40 0.41", "LAK, whole hole": "0.00 0.00 0.00 0.00 0.01 0.05 0.11 0.25 0.48 0.71 0.82 0.79 0.67 0.63 0.62 0.59 0.65 0.78 0.83 0.80 0.77 0.76 0.73 0.65 0.56 0.52 0.52 0.45 0.35 0.29 0.26 0.24 0.23 0.23 0.23 0.24 0.27 0.33 0.37 0.38 0.39"}, "peaks_in_eV_(and_Mb)": {"r²SCAN, whole hole": "533.1 (0.85), 537.1 (0.85)", "r²SCAN, half a hole": "533.1 (0.88), 538.6 (1.01)", "LAK, whole hole": "533.1 (0.83), 537.0 (0.83)"}, "edge_eV": {"r²SCAN, whole hole": 531.54, "r²SCAN, half a hole": 531.38, "LAK, whole hole": 531.51}, "mean_energy_eV": {"r²SCAN, whole hole": 538.24, "r²SCAN, half a hole": 538.4, "LAK, whole hole": 538.22}}, "absorption_with_the_defect": {"cross-section_in_Mb_at_every_0.5_eV_from_528_eV": {"r²SCAN, whole hole": "0.00 0.00 0.00 0.00 0.00 0.00 0.00 0.01 0.03 0.07 0.16 0.32 0.54 0.69 0.76 0.68 0.57 0.55 0.58 0.64 0.82 1.06 1.33 1.57 1.59 1.32 0.99 0.77 0.64 0.57 0.50 0.41 0.35 0.30 0.24 0.22 0.24 0.25 0.27 0.29 0.31", "r²SCAN, half a hole": "0.00 0.00 0.00 0.00 0.00 0.00 0.01 0.03 0.06 0.11 0.20 0.33 0.50 0.69 0.71 0.59 0.53 0.52 0.49 0.56 0.70 0.85 0.99 1.12 1.33 1.50 1.53 1.38 1.19 1.05 0.86 0.69 0.57 0.43 0.34 0.32 0.32 0.33 0.34 0.35 0.39", "LAK, whole hole": "0.00 0.00 0.00 0.00 0.00 0.00 0.00 0.01 0.02 0.06 0.14 0.29 0.50 0.67 0.75 0.71 0.58 0.54 0.57 0.63 0.78 1.01 1.27 1.53 1.60 1.36 1.00 0.76 0.62 0.56 0.50 0.42 0.35 0.30 0.25 0.22 0.23 0.24 0.26 0.28 0.30"}, "peaks_in_eV_(and_Mb)": {"r²SCAN, whole hole": "535.0 (0.76), 539.8 (1.62)", "r²SCAN, half a hole": "534.8 (0.73), 540.8 (1.54)", "LAK, whole hole": "535.1 (0.76), 539.9 (1.61)"}, "edge_eV": {"r²SCAN, whole hole": 533.31, "r²SCAN, half a hole": 533.19, "LAK, whole hole": 533.4}, "mean_energy_eV": {"r²SCAN, whole hole": 539.55, "r²SCAN, half a hole": 540.17, "LAK, whole hole": 539.59}}, "change_from_the_perfect_film_eV": {"edge": {"r²SCAN, whole hole": 1.77, "r²SCAN, half a hole": 1.81, "LAK, whole hole": 1.89}, "mean energy": {"r²SCAN, whole hole": 1.31, "r²SCAN, half a hole": 1.77, "LAK, whole hole": 1.36}}, "run_times": ["r²SCAN ground state, with core levels and field gradients, in VASP, 2 runs (156 to 157 atoms): 508 to 736 s each on 16 vCPUs (AMD EPYC).", "r²SCAN single point with a core hole, and its absorption at that density, in VASP, 2 runs (156 to 157 atoms): 1,041 to 1,626 s each on 16 vCPUs (Intel Xeon).", "r²SCAN single point with half a core hole, and its absorption at that density, in VASP, 2 runs (156 to 157 atoms): 934 to 1,100 s each on 16 vCPUs (AMD EPYC).", "LAK single point with a core hole, and its absorption at that density, in VASP, 2 runs (156 to 157 atoms): 1,129 to 2,417 s each on 16 vCPUs (AMD EPYC).", "LAK ground state, with core levels and field gradients, in VASP, 2 runs (156 to 157 atoms): 461 to 753 s each on 16 vCPUs (AMD EPYC, Intel Xeon)."]}